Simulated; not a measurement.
{"formula": "Sr2InGa3Al4", "space_group": "P-4m2", "property": "plasma frequency and Fermi velocity", "method": {"name": "r²SCAN", "program": "The DFT code and BoltzTraP2 26.3.1", "known_error": "In our tests on 28 metals, its plasma frequencies missed the measured ones by 13% in the median and were mostly too high, most of all in the magnets Fe and FeSn, at 1.7 and 2.6 times the measured."}, "notes": ["BoltzTraP2 interpolated the bands from 4125 irreducible k-points. The sums over the Fermi surface are at 300 K, without spin–orbit coupling. The plasma frequency is Drude's, unscreened. All electrons are taken to have one mean free path λ, which isn't calculated. Correlations that make electrons heavier are left out."], "values": {"plasma_frequency_eV": 4.25, "rms_fermi_velocity_1e5_m_per_s": 8.28, "resistivity_times_mean_free_path_1e-16_ohm_m2": 24.9, "lowest_plasma_frequency_eV": 1.65, "highest_plasma_frequency_eV": 5.07, "resistivity_times_mean_free_path_along_best_axis_1e-16_ohm_m2": 17.8, "resistivity_times_mean_free_path_along_worst_axis_1e-16_ohm_m2": 122}, "structure": {"cell": {"a": 4.492, "c": 11.004}, "sites": [["Sr", "2g", 0, 0.5, 0.2535], ["In", "1a", 0, 0, 0], ["Ga", "1b", 0.5, 0.5, 0], ["Ga", "2g", 0, 0.5, 0.63], ["Al", "1c", 0.5, 0.5, 0.5], ["Al", "1d", 0, 0, 0.5], ["Al", "2g", 0, 0.5, 0.8606]], "relaxed_in": "r²SCAN", "starting_structure": "a calculated one from the Alexandria database"}, "ground_state": {"method": "r²SCAN", "program": "dft", "energy_above_hull_meV_per_atom": 45, "magnetic_order": "none"}, "notes_on_the_results": {"notes": ["The plasma frequency is 5.07 eV in the ab plane and 1.65 along c, with a root mean square of 4.25. On their own k-mesh, these sums have 0.22 states per eV and atom at the Fermi level.", "The resistivity times λ is 17.8 × 10⁻¹⁶ Ω m² in the ab plane and 122 along c, with a harmonic mean of 24.9."]}, "run_times": {"this_property": ["r²SCAN single point with band energies (10 atoms, 196 k-points, bands at 50 k-points): 21 s on 4 vCPUs (AMD EPYC).", "r²SCAN single point with band energies, 11 runs (10 atoms, 196 k-points): from 10 s (bands at 105 k-points) to 57 s (bands at 2,062 k-points) on 16 vCPUs (AMD EPYC), summing to 4.6 min.", "BoltzTraP2, band interpolation and Boltzmann transport, 5 runs (10 atoms, 4 bands): from 5 s (50 irreducible k-points) to 24 s (1,518 irreducible k-points) on 4 vCPUs (AMD EPYC), summing to 48 s.", "BoltzTraP2, band interpolation and Boltzmann transport (10 atoms, 4 bands, 4,125 irreducible k-points): 75 s on 32 vCPUs (AMD EPYC).", "Together these used 2.0 vCPU-hours."]}}